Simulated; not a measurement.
{"formula": "MgVO(PO4)", "space_group": "P-1", "property": "Bader charges", "method": {"name": "r²SCAN+U (U = 1 eV on V), with Bader's analysis of the density", "program": "our DFT code", "known_error": "In our tests on over 100 crystals, our DFT code's and VASP's mean charges of an element differed by 0.01 e in the median, and by about 0.3 e at most, in perchlorates, where our DFT code's match a calculation with all the electrons."}, "notes": ["Sites are numbered by element in the order of the structure's list, and are given only where an element's atoms differ by 0.05 e or more.", "A Bader charge is not an oxidation state: in a salt it's usually smaller, and in an alloy it also counts how the atoms share the space.", "Our own script averages the atoms' charges, and gives any maximum of the density on a bond between two like atoms of a non-metal or metalloid to those atoms.", "The remaining notes are on the crystal's structure and ground state.", "In our tests on oxides, the gap in r²SCAN with a U missed measured ones by 0.5 eV on average, and was about as often too wide as too narrow.", "r²SCAN+U can choose the wrong magnetic order, or give one to a crystal that really has none."], "caution": "The crystal's structure or ground state is in some doubt; see the notes after the results.", "structure": {"cell": {"a": 5.233, "b": 5.506, "c": 6.966, "alpha": 106.8, "beta": 107.02, "gamma": 97.64}, "sites": [["Mg", "2i", 0.2517, 0.6214, 0.2469], ["V", "1a", 0, 0, 0], ["V", "1b", 0, 0, 0.5], ["P", "2i", 0.3275, 0.6168, 0.7429], ["O", "2i", 0.1009, 0.9217, 0.2534], ["O", "2i", 0.1356, 0.6525, 0.8764], ["O", "2i", 0.242, 0.7294, 0.5633], ["O", "2i", 0.3259, 0.3239, 0.6506], ["O", "2i", 0.3678, 0.27, 0.1148]], "relaxed_in": "r²SCAN+U (U = 1 eV on V)", "starting_structure": "a calculated one from the Materials Project"}, "values": {"mean_charges_e": {"Mg": 1.77, "V": 2.0, "P": 3.88, "O": -1.53}, "charges_of_unlike_sites_e": {"O1": -1.33, "O2": -1.6, "O3": -1.58, "O4": -1.57, "O5": -1.58}, "mean_basin_volumes_Å3": {"Mg": 5.0, "V": 8.2, "P": 2.8, "O": 14.6}}, "ground_state": {"method": "r²SCAN+U", "program": "our DFT code", "energy_above_hull_meV_per_atom": 40, "magnetic_order": "ferromagnetic", "kind_of_order_is_decided_in_this_method": false}, "notes_on_the_results": {"notes": ["The remaining notes are on the crystal's structure and ground state.", "The magnetic order is undecided, since the lowest states are too close to rank with confidence."]}, "run_times": {"this_property": ["Our DFT code, r²SCAN+U single point with Bader charges (16 atoms, 240 k-points, spin-polarised): 47 s on 16 vCPUs (AMD EPYC)."]}}